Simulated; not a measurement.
{"formula": "BaMg5Zn2", "space_group": "Immm", "property": "optical response and colour of a metal", "method": {"name": "r²SCAN", "program": "dft", "known_error": "In our tests on 21 metals, its reflectance near 633 nm missed the measured one by 4 percentage points in the median, but by 19 to 28 in copper, TiN and AuAl₂, and in an earlier test by 38 in VN."}, "notes": ["The spectrum is that of independent particles, without local fields or spin–orbit coupling. The free electrons' damping isn't calculated, but taken as 0.1 eV. The transitions between bands are smeared by 0.1 eV, and their lifetimes, which would smooth peaks and dips, are left out.", "A reflectance is a flat surface's at normal incidence, and the colour is that of its mirror reflection in daylight. They and ε are means over polarisations. The film is free-standing and has that mean ε, and the sunlight is AM1.5G. The sphere is far smaller than the wavelength, and a value for a range is a mean over photon energy. The dip is the lowest clear local minimum from 390 to 750 nm, and its place is only rough.", "The lowest plasmon is taken as the first energy at which ε₁ rises through zero with an ε₂ under 2, or under 5 if that zero is sharp. The strongest peak of energy loss can lie far higher. Over 8 eV ε₁ often grazes zero, so the plasmon can be many eV wide, and another zero could have counted. Its energy hasn't been tested against measurement."], "structure": {"cell": {"a": 4.411, "b": 8.258, "c": 10.97}, "sites": [["Ba", "2a", 0, 0, 0], ["Mg", "2d", 0.5, 0, 0.5], ["Mg", "8l", 0, 0.185, 0.3411], ["Zn", "4j", 0.5, 0, 0.2498]], "relaxed_in": "r²SCAN", "starting_structure": "a calculated one from the Open Quantum Materials Database"}, "values": {"unscreened_plasma_energy_of_free_electrons_eV": 5.03, "least_unscreened_plasma_energy_over_polarisations_eV": 4.51, "polarisation_of_plasmon_and_onset": "along a", "lowest_plasmon_eV": 10.12, "interband_onset_eV": null, "reflectance_percent": {"450 nm": 67, "550 nm": 70, "633 nm": 72, "650 nm": 71}, "permittivity_at_633_nm": {"ε1": -14, "ε2": 18}, "dip_in_reflectance": {"wavelength_nm": 400, "reflectance_percent": 66}, "interband_ε2": {"0.5 eV": 74, "0.75 eV": 42, "1 eV": 30, "1.25 eV": 26, "1.5 eV": 25, "2 eV": 17, "3 eV": 8.0, "5 eV": 1.8}, "plasmonic_quality_−ε1/ε2_at_633_nm": 0.79, "colour_CIELAB": {"L*": 87, "a*": 0, "b*": 3, "C*": 3}, "sunlight_absorbed_by_an_opaque_piece_percent": 28, "daylight_through_a_10_nm_film_percent": 26, "width_of_hyperbolic_range_eV": 0.0, "absorption_of_a_small_sphere_in_water_um2_per_um3": {"400 to 700 nm": 17, "700 to 1350 nm": 4.3}, "mean_interband_ε2_from_800_to_2500_nm": 36}, "ground_state": {"method": "r²SCAN", "program": "dft", "energy_above_hull_meV_per_atom": 5, "magnetic_order": "none"}, "notes_on_the_results": {"notes": ["The free electrons' plasma energy is 5.03 eV (5.9 along a, 4.5 along b and 4.5 along c). The plasmon is given for light polarised along a, where the crystal conducts best. With the transitions between bands, the lowest plasmon lies at 10.12 eV, where that polarisation's ε₁ rises through zero and ε₂, with the free electrons' part, is 0.31.", "For light polarised along a, the ε₂ of the transitions between bands is already over 1 at 0.3 eV, the lowest energy that is looked at, so no onset is given. A clear window, in which it stays under 1 just above the plasmon, is looked for only where the plasmon lies under 5 eV.", "At 633 nm, depending on the polarisation, it reflects 77% along a, 68% along b and 70% along c, a contrast of 9 points.", "The absorption of a small sphere of it in water has no strong, clear peak between 0.5 and 5 eV, but rises to 290 μm² per μm³ by 5 eV. The sphere's plasmon needs ε₁ near −3.5 and a small ε₂."]}, "run_times": {"this_property": ["r²SCAN single point with independent-particle optics (8 atoms, 288 k-points, 144-point k-mesh for the optics, 105 bands, k·p interpolation between the k-points): 65 s on 4 vCPUs (AMD EPYC)."]}}